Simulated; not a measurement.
{"formula": "Bi2CoMnO6", "space_group": "C2/c", "property": "lattice thermal conductivity", "of": {"temperature_K": 300}, "method": {"name": "the phonons' Boltzmann equation with three-phonon, four-phonon and isotope scattering but none by spins, and wave-like tunnelling between branches, on forces from r²SCAN+U", "program": "The DFT code, phono3py 4.13 and FourPhonon 1.3, with our own scripts for the force constants", "known_error": "In our test of r²SCAN near 300 K on 44 crystals that are bonded in three dimensions, it lay typically 13% above single crystals' measured values and 50% above polycrystals', and one in ten was off by a factor of 2. None of those was a metal or a magnet, or held hydrogen."}, "notes": ["Those differ slightly, which adds to the error of any difference between the runs, and can by itself fail a check.", "The crystal is taken as perfectly ordered, and any mixing of its elements on one kind of site, as in a solid solution, would usually lower the conductivity, and greatly if their masses differ widely.", "The conductivity is a mean over directions, for the perfect lattice as it is at 0 K, whether or not that survives to this temperature.", "The force constants were fitted to the forces in 70 randomly displaced supercells, with Born charges found by perturbation theory with PBEsol+U, on the crystal as relaxed in that, with a U of 3.32 eV on Co and 3.9 eV on Mn.", "The forces are those of the ferromagnetic state that was calculated, at 0 K. Heat that the spins carry is left out, and so is their scattering of phonons. That scattering would lower the lattice's part, above all where the spins are disordered. In our test at 300 K, MnF₂, MnO and MnTe, and NiO and Fe₂O₃ with a U, came out at 0.7 to 1.4 times their measured conductivities, but Cr₂O₃ at 3.4 times.", "The strongest bonds set the cubic forces' share, which says little of a loosely held atom.", "The carriers' medians are weighted by the heat that each mode carries, and that of the free path needn't be the product of the other two. These medians follow whichever modes still carry the heat, so more scattering can raise them.", "Branches are counted from the lowest at each wavevector.", "The phonons' mesh has 350 wavevectors, and a listed mode's share of the heat is that of all its equivalent wavevectors together. The modes nearest Γ also stand for the longer waves that the mesh misses, so their shares, and those of the lowest frequencies, depend on the mesh.", "Tunnelling between branches is in the conductivity, and is left out of the shares of the heat and of the medians.", "The grains' walls are taken to scatter every phonon. The values by axis within one grain have the bulk crystal's tunnelling.", "The heat capacity and the diffusivity too are the vibrations' alone.", "Wavevectors q are in the reciprocal axes of the conventional cell.", "The vibrations are calculated without spin–orbit coupling, which can shift them with such heavy atoms.", "The remaining notes are on the crystal's structure and ground state.", "In our tests on oxides, the gap in r²SCAN with a U missed measured ones by 0.5 eV on average, and was about as often too wide as too narrow.", "r²SCAN+U can choose the wrong magnetic order, or give one to a crystal that really has none."], "values": {"conductivity_W_per_m_K": 2.4, "conductivity_by_axis_W_per_m_K": {"a": 2.5, "b": 2.1, "c": 2.6}, "isotopically_pure_conductivity_W_per_m_K": 2.4, "conductivity_in_100_nm_grains_W_per_m_K": 1.9, "conductivity_by_axis_within_one_100_nm_grain_W_per_m_K": {"a": 1.9, "b": 1.8, "c": 1.9}, "frequency_below_which_heat_is_carried_in_100_nm_grains_cm-1": {"50%": 56, "90%": 242}, "percent_of_heat_by_the_lowest_three_branches_in_100_nm_grains": 55, "lattice_thermal_diffusivity_mm2_per_s": 0.86, "isochoric_heat_capacity_MJ_per_m3_K": 2.82, "heat_carriers": {"median_free_path_nm": 20, "median_speed_km_per_s": 2.2, "median_lifetime_ps": 8.6, "percent_of_heat_capacity_that_carries_half_the_heat": 0.53}, "frequency_below_which_heat_is_carried_cm-1": {"50%": 42, "90%": 200}, "percent_of_heat_by_frequency_cm-1": {"0 to 50": 58, "50 to 100": 19, "100 to 150": 8, "150 to 200": 6, "200 to 250": 3, "250 to 300": 2, "300 to 350": 1, "over 350": 4}, "percent_of_heat_by_branch": {"1": 22, "2": 25, "3": 20, "4": 2, "5": 2, "6": 1, "7 to 60": 28}, "modes_that_carry_the_most_heat": [{"branch": 3, "at": "q = (0, 0, 1/5)", "equivalent_wavevectors": 2, "frequency_cm-1": 39, "speed_km_per_s": 5.1, "lifetime_ps": 30, "percent_of_heat": 6.4}, {"branch": 3, "at": "q = (1/5, 0, 0)", "equivalent_wavevectors": 2, "frequency_cm-1": 36, "speed_km_per_s": 4.5, "lifetime_ps": 22, "percent_of_heat": 3.8}, {"branch": 1, "at": "q = (1/5, 0, −1/5)", "equivalent_wavevectors": 2, "frequency_cm-1": 24, "speed_km_per_s": 2.7, "lifetime_ps": 60, "percent_of_heat": 3.8}, {"branch": 3, "at": "q = (1/5, 0, −1/5)", "equivalent_wavevectors": 2, "frequency_cm-1": 40, "speed_km_per_s": 4.4, "lifetime_ps": 16, "percent_of_heat": 2.6}, {"branch": 2, "at": "q = (1/5, 0, −1/5)", "equivalent_wavevectors": 2, "frequency_cm-1": 25, "speed_km_per_s": 2.7, "lifetime_ps": 41, "percent_of_heat": 2.6}, {"branch": 2, "at": "q = (1/5, 0, 0)", "equivalent_wavevectors": 2, "frequency_cm-1": 18, "speed_km_per_s": 2.5, "lifetime_ps": 48, "percent_of_heat": 2.5}, {"branch": 2, "at": "q = (0, 1/7, 0)", "equivalent_wavevectors": 2, "frequency_cm-1": 24, "speed_km_per_s": 2.6, "lifetime_ps": 29, "percent_of_heat": 2.3}, {"branch": 2, "at": "q = (1/5, 1/7, 0)", "equivalent_wavevectors": 4, "frequency_cm-1": 29, "speed_km_per_s": 2.4, "lifetime_ps": 20, "percent_of_heat": 2.0}], "heat_capacity_weighted_anharmonic_linewidth_percent_of_frequency": 3.6, "cubic_forces_at_classical_thermal_displacements_percent_of_harmonic": 15, "four_phonon_percent_of_heat_carrying_phonons_scattering": 11, "tunnelling_percent_of_conductivity": 20}, "structure": {"cell": {"a": 9.548, "b": 5.445, "c": 9.645, "beta": 107.98}, "sites": [["Bi", "8f", 0.1328, 0.2183, 0.6251], ["Co", "4e", 0, 0.2428, 0.25], ["Mn", "4c", 0.25, 0.25, 0], ["O", "8f", 0.0921, 0.1922, 0.0808], ["O", "8f", 0.1522, 0.0412, 0.8413], ["O", "8f", 0.1617, 0.4628, 0.3879]], "relaxed_in": "r²SCAN+U (U = 2.3 eV on Co and 1.7 eV on Mn)", "starting_structure": "a calculated one from the Materials Project"}, "ground_state": {"method": "r²SCAN+U", "program": "dft", "energy_above_hull_meV_per_atom": 22, "magnetic_order": "ferromagnetic"}, "notes_on_the_results": {"notes": ["The conductivity would be 11% higher without four-phonon scattering, and 1% lower in the relaxation-time approximation.", "Our own correction for the longest sound waves, which phono3py's mesh samples poorly, gives 14% of the conductivity.", "Tunnelling isn't calculated again for the mean values without four-phonon scattering, with one isotope of each element and in grains, but is held at 0.48 W/(m K).", "By the fitted force constants, the lowest optical mode at Γ is 64 cm⁻¹, with 85% of its kinetic energy on Bi; and the lowest mode of the waves that double the cell, at q = (0, 0, 1/2), is 44 cm⁻¹, moving the atoms mostly along a, with 77% of its kinetic energy on Bi and 11% on O.", "A separate calculation of its harmonic spectrum, by frozen waves, found no imaginary mode at its own wavevectors.", "The remaining notes are on the crystal's structure and ground state.", "The crystal's relaxation began in space group C2 with 20 atoms in the primitive cell, and ended within 0.03 Å of the higher symmetry of space group C2/c."]}, "run_times": {"this_property": ["Drawing of randomly displaced supercells: 3 s on 4 vCPUs (AMD EPYC).", "r²SCAN+U single point, 73 runs (spin-polarised): from 44 s (60 atoms, 2×2×2 k-mesh) to 16 min (100 atoms, 18 k-points) on 16 vCPUs (AMD EPYC), summing to 5.0 h.", "r²SCAN+U single point, with its SCF unconverged (100 atoms, 6 k-points, spin-polarised): 19 min on 16 vCPUs (AMD EPYC).", "r²SCAN+U single point (100 atoms, 6 k-points, spin-polarised): 40 min on 32 vCPUs (AMD EPYC).", "PBEsol+U single point, 5 runs (20 atoms, spin-polarised): from 7 s (24 k-points, light settings) to 4.1 min (192 k-points) on 4 vCPUs, summing to 5.2 min.", "PBEsol+U search for the lowest filling of the orbitals, 2 runs (20 atoms, 15 k-points, spin-polarised, light settings): 12 s to 1.8 min each on 4 vCPUs (Intel Xeon).", "PBEsol+U relaxation (20 atoms, 81 k-points, spin-polarised, 7 steps): 48 s on 4 vCPUs (AMD EPYC 9R45).", "PBEsol+U single point with band energies (20 atoms, 192 k-points, bands at 162 k-points, spin-polarised): 4 s on one H100 GPU.", "PBEsol+U single point with band energies, 2 runs (20 atoms, 192 k-points, spin-polarised): 25 s (bands at 15 k-points) and 56 s (bands at 43 k-points) on 4 vCPUs.", "PBEsol+U DFPT permittivity and Born charges with their ground state (20 atoms, 96 k-points, 640-point k-mesh for the field's response in a reduced basis, spin-polarised): 10 min on one H100 GPU.", "phono3py and FourPhonon, phonon Boltzmann transport with three-phonon scattering and randomly sampled four-phonon processes, after a fit of force constants to given forces (20 atoms, 350 three-phonon q-points): 7.2 min on 16 vCPUs (Intel Xeon).", "Together these used 109 vCPU-hours and 11 min of an H100."]}}